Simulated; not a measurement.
{"reaction": "In(thd) → In + thd", "what": "Loss of thd from (2,2,6,6-tetramethyl-3,5-heptanedionato)indium as a radical, in the gas", "ligands": {"thd": "2,2,6,6-tetramethyl-3,5-heptanedionato"}, "about": "Each species is calculated as one uncharged molecule in vacuum, in its lowest form found, whatever its form in a real solid, liquid or vapour. Molecules are chosen to fill series, and some have never been made.", "series": ["Loss of thd from M(thd) as a radical, in the gas", "Loss of X from InX as a radical, in the gas"], "method": {"program": "The DFT code, in Gaussian basis sets, with all electrons and scalar relativity (X2C).", "structures": "Shapes, conformers and spins were searched with the learned potential OrbMol-v2. The lowest few of each spin were then relaxed in PBE0-D3(BJ), which also gave the harmonic vibrations. That used x2c-TZVPPall on C and H, and the energies' basis on other atoms.", "energies": "Single points on those structures, each with a search for lower electronic states, in x2c-TZVPPall (quadruple zeta from K on) with added diffuse functions, and with no counterpoise correction. Open shells are unrestricted, and so is a singlet where that lowers it. Each species has the spin that is lowest in ωB97M-V, which is the main method. ωB97M(2) is a double hybrid.", "CCSD(T)": "On restricted Hartree–Fock orbitals, in x2c-TZVPPall, plus MP2's change on going to x2c-QZVPPall with added diffuse functions. Hf to Hg instead have cc-pwCVTZ-PP and cc-pwCVQZ-PP, with core potentials. The valence is correlated, with any shells just under it, and the rest is frozen. It isn't extrapolated to a complete basis.", "thermal_terms": "An ideal gas at 1 bar, of rigid rotors with PBE0-D3(BJ)'s unscaled harmonic vibrations. The entropy of modes under about 100 cm⁻¹ is damped by Grimme's formula. Only one conformer counts, so entropies and free energies of floppy molecules are rough. All the methods share these terms, and the spin–orbit shift.", "charges_and_bond_orders": "Intrinsic charges and spin populations come from the DFT code's own form of intrinsic atomic orbitals, and bond orders are Wiberg–Mayer indices in similar orbitals.", "spin_orbit_coupling": "Only degenerate radicals' first-order lowering is counted, from their PBE0 orbitals, or for a free atom from the DFT code's built-in PBE atom."}, "check_against_measurements": "This reaction counts as unchecked, as the check had too few cases like it. On 36 measured main-group bond enthalpies (nearly all to H, halogens or alkyls, and none of them to Ga or In), ωB97M-V is off by a mean of 10 kJ/mol (3.1%), and passes the marks that were set beforehand.", "check_of_the_search": "Of 139 random reactions that were searched again, with 2.5 times the effort and other random starts, 0 of 263 species and 2 of 32 saddles came out over 4 kJ/mol lower. The largest fall in a barrier was 41 kJ/mol (13%). The reaction enthalpies moved by a mean of 0.1 kJ/mol (0.04%). That leaves out 1 whose repeat hadn't ended.", "doubts": ["In has a degenerate ground state, whose spin–orbit lowering (about 19 kJ/mol to first order) is treated only roughly, and may be missed in part or wholly. Every method shares that error."], "products_less_reactants": {"enthalpy_at_298_K_kJ_per_mol": {"ωB97M-V": 381.4, "PBE0-D3(BJ)": 374.9, "r²SCAN-D4": 381.6, "ωB97M(2)": 389.2, "CCSD(T)": 382.8}, "agreement": "The 5 values agree on its sign. They span 14 kJ/mol, or 4% of ωB97M-V's.", "its_parts_kJ_per_mol": {"ωB97M-V electronic energy": 405.6, "spin–orbit shift": -18.9, "PBE0-D3(BJ) zero-point energy": -8.3, "heating to 298 K": 3.0}, "PBE0-D3(BJ)_entropy_at_298_K_J_per_mol_K": 156, "ωB97M-V_Gibbs_energy_at_1_bar_kJ_per_mol": {"298 K": 335, "500 K": 302, "700 K": 270}, "D3(BJ)_dispersion's_part_of_PBE0's_value_kJ_per_mol": 9.7}, "the_broken_bond_in_PBE0-D3(BJ)": {"ligand": "thd", "binds": "by 2 of its 2 possible donor atoms", "distances_Å": {"In–O": [2.225, 2.225]}, "sum_of_those_bonds'_orders": 0.86, "ligand's_intrinsic_charge_e": -0.51, "ligand's_Bader_charge_e": -0.75, "electronic_energy_to_part_the_unrelaxed_fragments_kJ_per_mol": 443, "their_relaxation_afterwards_kJ_per_mol": {"the rest": 0, "the ligand": -45}}, "ceilings_on_the_rate": {"method": "A rough ceiling, as no path was searched: the equilibrium constant, times the rate at which the two products would rejoin if every collision of hard spheres 5 Å across did so, and at most kT/h. A barrier to rejoining, a change of spin or the need to line up makes the real rate lower, perhaps by powers of ten. It's the forward rate alone, in the high-pressure limit, so a small molecule at a reactor's pressure can be far slower, and a surface far faster. The rates aren't checked against measurements, and an error of 10 kJ/mol changes one 8-fold at 300 °C. The methods share their entropies, whose error can be tenfold too, and isn't in the spread.", "200 °C": {"log10_of_the_rate_per_s": {"ωB97M-V": -24.2, "PBE0-D3(BJ)": -23.5, "r²SCAN-D4": -24.2, "ωB97M(2)": -25.1, "CCSD(T)": -24.4}, "spread_across_methods_in_powers_of_ten": 1.6, "in_ωB97M-V": {"set_by": "the products' parting", "ΔH_kJ_per_mol": 382, "log10_of_the_prefactor_of_exp(−ΔH/RT)_per_s": 18.0}}, "300 °C": {"log10_of_the_rate_per_s": {"ωB97M-V": -16.9, "PBE0-D3(BJ)": -16.3, "r²SCAN-D4": -16.9, "ωB97M(2)": -17.6, "CCSD(T)": -17.0}, "spread_across_methods_in_powers_of_ten": 1.3, "in_ωB97M-V": {"set_by": "the products' parting", "ΔH_kJ_per_mol": 382, "log10_of_the_prefactor_of_exp(−ΔH/RT)_per_s": 18.0}}, "400 °C": {"log10_of_the_rate_per_s": {"ωB97M-V": -11.7, "PBE0-D3(BJ)": -11.2, "r²SCAN-D4": -11.7, "ωB97M(2)": -12.3, "CCSD(T)": -11.8}, "spread_across_methods_in_powers_of_ten": 1.1, "in_ωB97M-V": {"set_by": "the products' parting", "ΔH_kJ_per_mol": 382, "log10_of_the_prefactor_of_exp(−ΔH/RT)_per_s": 18.0}}}, "species": [{"species": "In(thd)", "name": "(2,2,6,6-tetramethyl-3,5-heptanedionato)indium", "formula": "C11H19InO2", "spin": "singlet", "spins_tried": ["singlet", "triplet"], "starts_relaxed": {"by the learned potential": 38, "by DFT, until clearly higher": 3}, "in_PBE0-D3(BJ)": {"bonds_to_the_centre": [{"ligand": "thd", "count": 1, "binds": "by 2 of its 2 possible donor atoms", "distances_Å": {"In–O": [2.225, 2.225]}, "sum_of_those_bonds'_orders": 0.86, "ligand's_intrinsic_charge_e": -0.51}], "angles_degrees": {"O–In–O": [80]}, "centre's_charge_e": {"intrinsic": 0.51, "Bader": 0.76}, "dipole_moment_D": 1.51, "highest_filled_level_eV": -6.53, "orbital_gap_eV": 5.38, "zero_point_energy_kJ_per_mol": 739.1, "entropy_at_298_K_J_per_mol_K": 540, "strongest_harmonic_infrared_bands_[cm⁻¹,km/mol]": [[1449, 280], [1568, 569], [1633, 590], [3046, 150], [3120, 164]], "atoms_Å": "In 0.000 0.000 0.000; C 1.013 -5.636 -0.767; C 1.013 -4.441 0.176; C 2.434 -4.214 0.700; C 0.077 -4.728 1.353; C 0.549 -3.133 -0.471; O 0.549 -2.134 0.307; C 0.168 -3.105 -1.817; C -0.272 -1.978 -2.520; C -0.660 -2.089 -3.998; C -2.117 -1.638 -4.125; C -0.517 -3.491 -4.575; C 0.241 -1.129 -4.780; O -0.389 -0.815 -2.033; H 1.685 -5.487 -1.615; H 1.356 -6.521 -0.227; H 0.014 -5.852 -1.151; H 2.461 -3.370 1.388; H 2.782 -5.106 1.225; H 3.127 -4.013 -0.120; H 0.068 -3.892 2.051; H 0.410 -5.623 1.882; H -0.945 -4.899 1.007; H 0.219 -4.031 -2.359; H -2.244 -0.631 -3.729; H -2.784 -2.310 -3.579; H -2.416 -1.643 -5.175; H -0.813 -3.479 -5.626; H -1.158 -4.210 -4.061; H 0.513 -3.849 -4.526; H 1.289 -1.430 -4.711; H -0.043 -1.130 -5.834; H 0.148 -0.114 -4.394"}}, {"species": "In", "name": "indium atom", "formula": "In", "spin": "doublet", "⟨S²⟩_in_ωB97M-V": 0.753, "spins_tried": ["doublet", "quartet"], "in_PBE0-D3(BJ)": {"centre's_intrinsic_spin_population": 1.0, "dipole_moment_D": 0.0, "highest_filled_level_eV": -3.6, "orbital_gap_eV": 1.68, "zero_point_energy_kJ_per_mol": 0.0, "entropy_at_298_K_J_per_mol_K": 174, "atoms_Å": "In 0.000 0.000 0.000"}}, {"species": "thd", "name": "the neutral radical of the 2,2,6,6-tetramethyl-3,5-heptanedionato ligand", "formula": "C11H19O2", "smiles": "CC(C)(C)C(=O)C=C([O])C(C)(C)C", "spin": "doublet", "⟨S²⟩_in_ωB97M-V": 0.768}], "run_times": ["search over shapes, conformers and spins, with the learned potential OrbMol-v2, 2 runs (32 to 33 atoms): 176 to 226 s each on 4 vCPUs (AMD EPYC).", "PBE0-D3(BJ) relaxations and vibrations, in the DFT code, 2 runs (32 to 33 atoms): 229 to 581 s each on 16 vCPUs (AMD EPYC).", "single points in four functionals, with PBE0's charges and bond orders, in the DFT code, 2 runs (32 to 33 atoms): 104 to 270 s each on 16 vCPUs (AMD EPYC).", "PBE0-D3(BJ) relaxations and vibrations, in the DFT code (1 atoms): 20 s on 4 vCPUs (AMD EPYC).", "single points in four functionals, with PBE0's charges and bond orders, in the DFT code (1 atoms): 30 s on 4 vCPUs (AMD EPYC).", "PBE0 single points without and with spin–orbit coupling, in the DFT code (33 atoms): 30 s on 16 vCPUs (AMD EPYC).", "CCSD(T) in a triple-zeta basis, and MP2 in a quadruple-zeta one, in the DFT code, 2 runs (32 to 33 atoms): 64 to 175 s each on one H200.", "PBE0 single points without and with spin–orbit coupling, in the DFT code (1 atoms): 10 s on 4 vCPUs (AMD EPYC).", "CCSD(T) in a triple-zeta basis, and MP2 in a quadruple-zeta one, in the DFT code (1 atoms): 14 s on 4 vCPUs (AMD EPYC).", "PBE0 single points without and with spin–orbit coupling, in the DFT code (32 atoms): 446 s on 8 vCPUs (AMD EPYC).", "PBE0-D3(BJ) single points of the two unrelaxed fragments, in the DFT code (32 atoms): 39 s on 8 vCPUs (AMD EPYC)."]}